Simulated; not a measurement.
{"formula": "TiAl", "space_group": "P4/mmm", "property": "a calculation that gave no result", "of": {"calculation": "the phonons' Boltzmann equation", "settings": {"functional": "r2SCAN", "temperature": 300, "grain": 100}}, "method": {"name": "the phonons' Boltzmann equation, for the crystal as relaxed in r²SCAN", "program": "dft"}, "caution": "The crystal's structure or ground state is in some doubt; see the notes after the results.", "structure": {"cell": {"a": 2.81, "c": 4.075}, "sites": [["Ti", "1a", 0, 0, 0], ["Al", "1d", 0.5, 0.5, 0.5]], "relaxed_in": "r²SCAN", "starting_structure": "a calculated one from the Materials Project"}, "ground_state": {"method": "r²SCAN", "program": "dft", "energy_above_hull_meV_per_atom": 0, "magnetic_order": "antiferromagnetic", "kind_of_order_is_decided_in_this_method": false}, "notes_on_the_results": {"notes": ["The conductivity isn't settled, since in 2 of the first 2 pairs of displaced supercells the electrons settled with other magnetic moments than the crystal's at rest. The supercells have other k-points and another smearing than the ground state, which can change a metal's moments too.", "The remaining notes are on the crystal's structure and ground state.", "The magnetic order is undecided, since the lowest states are too close to rank with confidence. Only some starts reach its moments, and DFT often gives such a metal moments that the real one lacks, so this one's may not be real."]}, "run_times": {"this_calculation": ["Drawing of randomly displaced supercells: 1 s on 4 vCPUs (AMD EPYC).", "r²SCAN single point, 4 runs (32 atoms, 36 k-points, spin-polarised): 9.0 to 25 min each on 16 vCPUs (AMD EPYC), summing to 71 min.", "Together these used 19 vCPU-hours."]}}